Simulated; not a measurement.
{"material": "amorphous Ge₃₀Sb₁₇S₂₈Se₂₅", "family": "selector and phase-change alloys", "design": {"base": "Se", "second": "Ge", "second_percent": 30, "third": "Sb", "third_percent": 17, "fourth": "S", "fourth_percent": 28}, "nominal_atomic_percent": {"Ge": 30.0, "S": 28.0, "Sb": 17.0, "Se": 25.0}, "method": "One cell of this glass, which learned potentials quenched from the melt and DFT then relaxed. One cell's values scatter about the glass's. The melts were cooled under a load, which was chosen to bring six trial glasses near their measured densities. So fast a quench leaves more disorder than a real glass has, and the composition may really crystallise or unmix. VASP then calculated the cells in r²SCAN+rVV10 at one k-point, without spin. A cell counts as relaxed if no force is over 0.15 eV/Å. A learned potential proposes how the ions follow a strain or a field, and directions in which it slides are pinned. That can leave one cell's modulus a fifth too high. The moduli are Voigt's averages, an upper bound. Neighbours are counted within 0.4 Å of the sum of their covalent radii but not across four-membered rings, and their means are over the atoms. The mean bond length averages each kind of bond's median. The formation energy is from the elements' crystals and molecules, whose runs had their own cutoff and k-meshes, with no correction. The electrons' responses are plain r²SCAN's. The spectrum is of independent electrons on a finer mesh, with the empty bands raised by HSE06's shift. Tauc's line is fitted where α is 100,000 to 400,000 per cm. The index is at 1550 nm, from that spectrum alone. The index leaves out the defects' absorption, below the Tauc gap or under 0.25 eV in r²SCAN. A nearly gapless cell's index can be a fifth from the others'.", "check_against_measurements": {"summary": "Against measurements on chalcogenide films and glasses, this method's mean error, and its root-mean-square error in a change, were: density 3% low and 4% (32 cases, and 1 with no value); Young's modulus 14% low and 20% (32 cases); index 7% high and 11% (18 cases); dielectric constant κ 4% high and 24% (8 cases, and 2 with no value); Tauc gap 22% low and 29% (27 cases). Over amorphous materials of all sorts, they were 1% high and 2% for 50 bond lengths, and 1% high and 13% for 53 coordination numbers. Between like materials the Tauc gap did no better than predicting no change. There were too few cases to judge dielectric constant κ. No formation energy or thermal conductivity was compared.", "properties": {"density": {"bar": "met", "least_change_taken_as_resolved": "10%"}, "Young's modulus": {"bar": "missed, with an error in a change of 20%, against a bar of 13% and 44% for predicting no change", "least_change_taken_as_resolved": "22%"}, "refractive index": {"bar": "missed, with an error in a change of 11%, against a bar of 3.5% and 22% for predicting no change", "least_change_taken_as_resolved": "13%"}, "mean bond length": {"bar": "missed, with an error in a change of 2.7% among films, against a bar of 2% and 22% for predicting no change", "least_change_taken_as_resolved": "4%"}, "mean coordination number": {"bar": "missed, with an error in a change of 13% (15% among films), against a bar of 10% and 69% for predicting no change", "least_change_taken_as_resolved": "17%"}}, "failed": {"Tauc gap, between like materials": "an error in a change of 29%, against a bar of 9% and 24% for predicting no change"}}, "atoms_in_the_cell": {"Ge": 29, "S": 27, "Sb": 16, "Se": 24}, "density_g_per_cm3": 4.322, "youngs_modulus_gpa": 24.906, "mean_coordination": 2.771, "mean_bond_length_angstrom": 2.458, "formation_energy_ev_per_atom": -0.168, "static_dielectric_constant": 18.509, "refractive_index": 3.134, "tauc_gap_ev": 1.162, "bulk_modulus_gpa": 18.416, "shear_modulus_gpa": 9.77, "electronic_dielectric_constant": 9.216, "hse06_gap_between_levels_at_gamma_ev": 1.153, "failures": [], "structure_from_the_learned_potential": {"cubic_cell_side_angstrom": 13.784, "positions_angstrom": {"Ge": [[10.945, 3.461, 2.141], [9.186, 8.468, 7.246], [3.189, 6.897, 13.09], [1.122, 8.747, 1.847], [6.769, 6.226, 11.109], [0.687, 3.225, 8.178], [3.683, 3.521, 12.538], [6.724, 0.766, 7.242], [12.057, 8.301, 4.831], [8.649, 1.061, 2.928], [5.119, 6.07, 4.117], [2.161, 10.035, 6.838], [10.798, 2.364, 8.51], [3.551, 12.869, 11.917], [1.183, 12.329, 1.531], [11.507, 13.568, 1.648], [6.718, 10.625, 11.769], [8.089, 2.982, 9.973], [1.61, 12.427, 4.12], [1.511, 5.946, 6.979], [9.925, 10.001, 10.22], [3.663, 10.969, 10.212], [3.748, 6.976, 7.388], [4.499, 12.817, 6.307], [9.238, 9.104, 3.853], [9.622, 3.376, 11.946], [12.677, 13.461, 6.152], [4.636, 8.318, 2.897], [1.26, 13.319, 12.922]], "S": [[4.016, 8.951, 6.301], [0.801, 10.484, 5.108], [9.59, 1.677, 4.892], [8.266, 7.106, 8.73], [2.912, 7.172, 1.625], [2.464, 10.562, 1.127], [1.351, 1.767, 9.701], [5.197, 9.794, 13.187], [9.448, 12.861, 2.287], [7.211, 12.547, 12.774], [10.341, 11.923, 11.214], [9.148, 5.741, 11.811], [2.129, 3.743, 6.585], [10.96, 10.298, 4.664], [11.982, 4.578, 0.506], [7.841, 8.515, 5.476], [9.978, 0.305, 8.543], [6.29, 4.27, 9.914], [11.531, 0.467, 13.309], [5.862, 10.755, 9.718], [4.202, 7.175, 9.591], [4.746, 0.586, 10.606], [9.3, 10.496, 8.145], [9.083, 3.667, 7.898], [4.495, 1.17, 6.914], [4.072, 1.911, 0.276], [1.148, 0.228, 5.603]], "Sb": [[6.791, 7.535, 1.305], [0.648, 6.965, 4.581], [2.332, 8.548, 10.443], [5.083, 12.15, 0.246], [12.254, 10.035, 13.102], [7.484, 2.735, 5.617], [1.071, 1.999, 1.849], [10.378, 6.22, 9.696], [3.715, 2.701, 9.906], [7.578, 0.359, 9.722], [5.686, 3.282, 1.768], [0.414, 4.837, 1.618], [12.167, 13.193, 10.105], [10.253, 5.042, 4.194], [12.466, 1.589, 3.332], [13.606, 1.802, 13.014]], "Se": [[7.346, 5.639, 3.128], [0.228, 5.431, 8.945], [5.248, 5.305, 13.245], [12.962, 11.896, 8.093], [0.812, 8.805, 8.29], [3.963, 12.119, 4.137], [6.329, 1.143, 3.504], [0.201, 11.502, 11.651], [12.71, 11.384, 1.746], [1.652, 4.852, 12.818], [11.233, 7.344, 6.856], [11.676, 3.218, 10.514], [2.84, 12.04, 8.038], [3.893, 4.048, 3.438], [0.031, 8.035, 13.51], [11.71, 8.472, 10.424], [6.794, 12.327, 6.336], [8.036, 9.826, 2.032], [5.54, 5.712, 6.493], [8.949, 2.568, 1.157], [10.714, 7.327, 2.945], [13.026, 4.773, 4.333], [12.583, 2.248, 6.933], [8.469, 9.079, 11.849]]}}, "structure_relaxed_by_dft": {"cubic_cell_side_angstrom": 13.783, "positions_angstrom": {"Ge": [[10.944, 3.607, 2.2], [9.338, 8.466, 7.156], [3.328, 6.899, 13.175], [1.132, 8.784, 1.935], [6.857, 6.299, 11.077], [0.7, 3.109, 8.184], [3.73, 3.565, 12.502], [6.689, 0.72, 7.168], [12.217, 9.023, 4.657], [8.616, 1.076, 2.773], [4.986, 6.002, 4.259], [2.271, 9.855, 7.135], [10.759, 2.301, 8.367], [3.513, 12.948, 11.79], [1.261, 12.551, 1.614], [11.481, 13.648, 1.455], [6.742, 10.631, 11.867], [8.088, 3.03, 9.808], [1.406, 12.16, 4.25], [1.595, 5.83, 7.0], [9.858, 10.023, 10.209], [3.818, 10.998, 10.223], [3.798, 6.812, 7.593], [4.462, 12.733, 6.276], [9.105, 9.164, 3.876], [9.579, 3.327, 11.807], [12.668, 13.369, 6.087], [4.517, 8.289, 3.07], [1.246, 13.179, 12.855]], "S": [[4.216, 8.858, 6.716], [0.899, 10.14, 5.426], [9.577, 1.473, 4.768], [8.428, 7.077, 8.691], [2.904, 7.18, 1.697], [2.471, 10.632, 1.297], [1.432, 1.621, 9.671], [5.127, 9.856, 13.219], [9.375, 12.956, 1.919], [7.138, 12.596, 12.818], [10.271, 11.98, 11.154], [9.251, 5.716, 11.773], [2.136, 3.629, 6.582], [10.397, 10.7, 4.701], [11.963, 4.658, 0.501], [7.849, 8.288, 5.509], [9.89, 0.263, 8.35], [6.289, 4.309, 9.883], [11.556, 0.645, 13.152], [6.007, 10.715, 9.753], [4.117, 6.904, 9.84], [4.844, 0.674, 10.59], [9.17, 10.479, 8.16], [9.093, 3.668, 7.694], [4.461, 1.104, 6.844], [4.073, 1.944, 0.236], [1.167, 0.03, 5.781]], "Sb": [[6.639, 7.521, 1.459], [0.725, 6.959, 4.794], [2.507, 8.603, 10.72], [4.948, 12.235, 0.218], [12.251, 10.099, 13.07], [7.541, 2.654, 5.528], [1.048, 2.098, 1.779], [10.521, 6.272, 9.668], [3.704, 2.724, 9.865], [7.59, 0.394, 9.634], [5.63, 3.316, 1.839], [0.365, 4.969, 1.629], [12.161, 13.099, 9.957], [10.489, 5.337, 4.27], [12.461, 1.574, 3.227], [13.741, 1.781, 12.858]], "Se": [[7.227, 5.62, 3.252], [0.238, 5.296, 8.951], [5.366, 5.265, 13.214], [12.795, 11.695, 7.974], [0.918, 8.721, 8.679], [3.833, 11.92, 4.209], [6.314, 1.079, 3.395], [0.129, 11.478, 11.433], [12.71, 11.526, 1.614], [1.726, 4.927, 12.783], [11.513, 7.65, 6.676], [11.636, 3.088, 10.406], [2.879, 11.992, 8.125], [3.79, 3.994, 3.517], [0.051, 8.136, 13.516], [11.721, 8.569, 10.393], [6.772, 12.271, 6.284], [7.7, 9.861, 2.165], [5.544, 5.533, 6.596], [8.897, 2.808, 1.199], [10.642, 7.515, 2.826], [13.116, 4.785, 4.306], [12.618, 2.112, 6.895], [8.521, 9.104, 11.961]]}}, "run_times": ["melt and quench on a learned NEP in LAMMPS, and an anneal on PET-MAD-S 1.6, 6 runs (96 to 104 atoms): 1,085 to 1,301 s each on 4 vCPUs (AMD EPYC).", "r²SCAN+rVV10 relaxation in VASP, 6 runs (96 to 104 atoms): 708 to 1,517 s each on 16 vCPUs (AMD EPYC, Intel Xeon).", "r²SCAN response to a field in VASP, 4 runs (96 to 104 atoms): 1,126 to 3,085 s each on 16 vCPUs (AMD EPYC, Intel Xeon).", "r²SCAN+rVV10 force constants in VASP, 4 runs (96 to 104 atoms): 558 to 1,362 s each on 16 vCPUs (AMD EPYC, Intel Xeon).", "r²SCAN+rVV10 elastic constants in VASP, 6 runs (96 to 104 atoms): 685 to 1,375 s each on 16 vCPUs (AMD EPYC, Intel Xeon).", "HSE06 levels in VASP, 4 runs (96 to 104 atoms): 151 to 314 s each on 16 vCPUs (AMD EPYC, Intel Xeon).", "r²SCAN optical spectrum in VASP, 4 runs (96 to 104 atoms): 531 to 1,177 s each on 16 vCPUs (AMD EPYC)."]}